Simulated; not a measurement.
{"formula": "Am6VO12", "space_group": "R-3", "property": "magnetic ground state among collinear orders", "method": {"name": "r²SCAN", "program": "dft", "known_error": "On compounds of Ce, Yb and the actinides in our tests, it told rightly whether a magnet has a net moment or is an antiferromagnet in 29 of 41, and gave moments to 30 of 43 that have no magnetic order."}, "notes": ["The moments are spins alone, and a site's is that within a sphere whose radius is about 0.4 of its atom's shortest bond.", "A label such as O1 counts that element's sites, in the structure's order.", "The values with spin–orbit coupling rest on a further run, with no atom moved and the spins started along c. All the others leave it out.", "The polarisation is averaged over about 0.1 eV.", "Nearly all the compounds of Am from which the hull is built are copies of like elements' compounds, so a missing competing phase is likelier than usual.", "A partly filled 5f shell has several states in r²SCAN, and a calculation can end in one that is up to 0.1 eV per atom above the lowest, with another gap and another ranking of the magnetic orders. In our tests against measurement, r²SCAN bound trivalent americium too weakly, by about 0.8 eV for each Am atom, and tetravalent by 0.4. So it can make americium divalent where it really isn't.", "The moments on americium are the spins alone, without the orbital moment. In trivalent americium, the usual kind, the orbital moment cancels the spin, so americium may really have no moment.", "The fillings of the 5f orbitals in these states weren't compared, so some of the difference between them may not be a coupling of the spins.", "Without a U, r²SCAN can turn an insulating oxide or halide with moments into a metal.", "r²SCAN can give a metal moments that are too large, or that the real one lacks, and can choose the wrong order."], "caution": "Some of these results are doubtful; see the notes after them.", "values": {"magnetic_order": "ferromagnetic", "kind_of_order_is_decided_in_this_method": true, "net_moment_μB_per_formula_unit": 35.0, "magnetisation_T": 1.52, "site_moments_μB": {"Am": 5.13, "V": 0.66, "O1": -0.11, "O2": -0.07}, "spin_polarisation_at_fermi_level_percent": 100, "whole_band_gap_of_the_insulating_spin_eV": 3.7, "with_spin_orbit": {"sizes_of_spin_moments_μB": {"Am": 4.92, "V": 0.75}, "net_spin_moment_μB_per_formula_unit": 34.0}, "without_it_on_the_same_k_points": {"sizes_of_spin_moments_μB": {"Am": 5.13, "V": 0.66}, "net_spin_moment_μB_per_formula_unit": 35.0}, "list_of_orders": [{"order": "parallel spins", "energy_meV_per_magnetic_atom": 0}, {"order": "spins opposed in none of the Am–V pairs at 3.56 Å, none of the Am–Am pairs at 3.57 Å, half at 3.68 Å and half of the Am–V pairs at 4.01 Å (0.5 μB on V)", "energy_meV_per_magnetic_atom": 22}, {"order": "spins opposed in none of the Am–V pairs at 3.56 Å, none of the Am–Am pairs at 3.57 Å, 1/3 at 3.68 Å and 1/3 of the Am–V pairs at 4.01 Å", "energy_meV_per_magnetic_atom": 28}, {"order": "spins opposed in all of the Am–V pairs at 3.56 Å, none of the Am–Am pairs at 3.57 Å, all at 3.68 Å and none of the Am–V pairs at 4.01 Å (0.3 μB on V)", "energy_meV_per_magnetic_atom": 42}]}, "structure": {"cell": {"a": 9.872, "c": 9.509}, "sites": [["Am", "18f", 0.052, 0.2597, 0.6579], ["V", "3a", 0, 0, 0], ["O", "18f", 0.035, 0.2264, 0.4024], ["O", "18f", 0.0423, 0.1862, 0.894]], "relaxed_in": "r²SCAN", "starting_structure": "a guess, made by putting other elements into a known structure and scaling its cell"}, "ground_state": {"method": "r²SCAN", "program": "dft", "energy_above_hull_meV_per_atom": 22}, "notes_on_the_results": {"notes": ["By their coarse meshes of k-points, the list's energies can be several meV off.", "This is the lowest state found from ten collinear starts. The list's distances and energies, per Am or V atom, are from rougher runs with fewer k-points, on the structure relaxed from parallel spins. With the two compared states relaxed and with the full k-points, the best other state of short period (spins opposed in none of the Am–V pairs at 3.56 Å, none of Am–Am at 3.57 Å, 1/3 at 3.68 Å and 1/3 of Am–V at 4.01 Å) lies 26 meV per Am or V atom higher. An order that turns over less often, as with two layers up and two down, or unevenly, as with one spin in four, lies closer to parallel spins, at +19.8 meV per Am or V atom with the full k-points, but isn't counted as the best other state. The list leaves out further states, from +46 up.", "The V ions lie on a symmetry axis and, by a rough count from the net moment, may have their d level partly filled, and no run started from a Jahn–Teller distortion that alternates from ion to ion. So r²SCAN could have missed a gap that needs such a distortion, or an order of the orbitals or charges.", "It is a half-metal, with its gap in the minority spin. r²SCAN puts the filled 5f levels of americium too high and the empty ones too low, which can close a gap, and then makes its magnetic order and spin polarisation unreliable.", "Spin–orbit coupling takes the ground state's density of states at the Fermi level from 0.49 to 0.61 per eV per atom."]}}